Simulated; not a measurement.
{"film": "amorphous In–Ga–Zn oxide (In:Ga:Zn = 1:3:2)", "defect": "an oxygen vacancy", "method": "Plane-wave PAW DFT in VASP 6.6.1, with the potentials In_d, Ga_d_GW, Zn, O and H, at 450 eV, in a periodic amorphous cell of about 72 metal atoms, made self-consistent at the one k-point (¼, ¼, ¼). Each run begins with a rough one in PBEsol, which in a charged cell gives a BRMIX warning, as it starts from neutral atoms. Every run is a single point at a structure that r²SCAN relaxed in our DFT code, in a cell that a learned potential had quenched. A defect's structure is a minimum from a search about one site. It needn't be the lowest there, nor its charge the stable one. The cell has one defect for about 100 O, and a uniform background cancels any charge. Its O are matched to the perfect film's by the least movement, which also names any vacant site, and a distance from the defect is from the nearest of that site and its H. r²SCAN and LAK are meta-GGAs, and HSE06 is a screened hybrid. A hyperfine coupling, as ESR or ENDOR sees it, is between the cell's one unpaired electron and a nucleus, with the atoms at rest, scalar relativity and no spin–orbit coupling. It has an isotropic (Fermi contact) part and a dipolar one, and its principal values include both. The core's polarisation is included for O, and left out for the metals. The nuclear g-factors are 5.586 for ¹H, −0.758 for ¹⁷O, 1.231 for ¹¹⁵In, 1.344 for ⁶⁹Ga and 0.350 for ⁶⁷Zn, from PySCF's table. An atom's spin is that within its own sphere, so the atoms' spins add up to less than one, and H's small sphere holds only about 37% of a neutral H atom's. The spread is the share of the atoms over which the spin lies, by the participation ratio of their spins' sizes. The pattern's standard deviation is that in field of all the ESR lines together, resolved splittings included, from the couplings of all the cell's In, Ga and H, taken as those isotopes, over all directions, at a g of 2 and in a much greater field. It isn't one line's width, and where one nucleus gives most of it, ESR may see separate lines. In, Ga and Zn count as bonded to O within 2.65, 2.35 and 2.5 Å, and to H within 2.45, 2.2 and 2.25, and H to O within 1.3.", "film's_making": "The film is modelled by 8 cubic, periodic and stoichiometric cells of 168 atoms, with no surface and no hydrogen of their own. A learned potential cooled each from a melt, at 10 K/ps from 1,900 to 700 K, at no pressure. r²SCAN relaxed the cells to zero pressure, though a cube keeps a shear stress of about 1 GPa, and aged them: it put a vacancy (neutral, and +2) or a proton at each O, or a hydride beside each metal atom, relaxed, undid that and relaxed again, and kept any form that was over 0.04 eV lower with no O–O or metal–metal bond. A wider search can still find lower ones. A sputtered or ALD film isn't made so, and its structure may differ.", "known_errors": "Such a form is almost never the stable one, and many sites have none. Of about 2,100, 99% lay over the mean of the two neighbouring charges in HSE06, and a neutral H atom by 1.7 to 3.2 eV. In eight small radicals in r²SCAN, each element's largest principal values were on average within 3% of those of PySCF with all electrons. In another, whose spin lies in a p orbital of O, r²SCAN's isotropic part there was 50% too large, and HSE06's 4%. At a Zn with spin in its d shell, the core's term that is left out can exceed the isotropic coupling. In six defects' cells in r²SCAN, four k-points moved the largest isotropic coupling by at most 3%, though in three the gap closed, so a larger cell, which wasn't tried, might not hold the electron so. LAK's and HSE06's values are at r²SCAN's structure, and would differ at their own. No second code has repeated a film.", "lab_check": "Against the largest principal values at ten nuclei, of interstitial Zn in ZnSe, H in CaF₂, muonium in MgO and the radicals ZnH, GaO and InO, HSE06's median miss was 5%, with eight within 30%, which passes our bars of 15% and three quarters. r²SCAN's was 5%, and LAK's 6%. But the only Ga and In among them, in GaO and InO, were 46 and 68% too small in HSE06, 30 and 44% in r²SCAN, and 10 and 12% in LAK. We found no measured coupling of a vacancy, or in a film.", "series": "Hyperfine couplings: oxygen vacancies in amorphous In–Ga–Zn oxide (In:Ga:Zn = 1:3:2)", "cell": {"name": "cell 4, site 130, from a later search", "atoms_with_no_defect": "In12 Ga36 Zn24 O96", "side_Å": 12.92, "film's_density_g/cm³": 5.48}, "charge": "+1", "metals_about_the_vacant_site_in_the_perfect_film": "InGaZn", "atoms_within_4_Å_of_the_defect_or_described_below,_by_their_numbers_in_this_cell,_xyz_in_Å": "the vacant site: 0.00 0.00 0.00; Ga 40: 0.76 -1.00 -1.16; Zn 70: 0.44 1.93 -0.37; O 110: -0.71 -2.06 -0.73; In 9: -1.32 -1.74 1.26; O 100: -1.42 2.47 0.40; O 140: 0.87 -2.12 1.78; O 74: 2.25 -1.87 -0.39; O 85: 0.88 -0.44 -2.93; Ga 22: 2.45 -1.05 1.61; O 105: -2.11 -0.15 2.33; O 135: 1.13 2.82 1.21; O 145: 3.15 0.49 0.90; O 130: 0.20 2.45 -2.27; In 3: -0.85 0.93 -3.19; Zn 68: -2.67 1.53 1.59; O 147: 1.88 0.04 3.08; O 157: -2.12 -0.67 -2.94; O 131: 2.72 2.44 -1.08; Ga 30: -0.71 -3.82 -1.44", "electrons": "one more than O²⁻, OH⁻, H⁻ and H₂ need", "spin's_spread": {"r²SCAN": 0.042, "LAK": 0.044, "HSE06": 0.038}, "atom_with_the_most_spin_in_its_sphere": {"r²SCAN": "Ga 40", "LAK": "Ga 40", "HSE06": "Ga 40"}, "nuclei,_which_are_any_H_and_the_atoms_with_the_most_spin_or_contact_density": [{"nucleus": "⁶⁹Ga of atom 40", "neighbours": "O at 1.86, 1.86 and 1.88 Å; nearest metal Zn at 3.05 Å", "from_the_defect_Å": 1.71, "in_the_perfect_film": "O at 1.83, 1.86, 1.86 and 1.91 Å; nearest metal In at 2.99 Å", "moved_from_there_Å": 0.25, "spin_in_s,_p_and_d": {"r²SCAN": "0.079 0.089 0.013", "LAK": "0.079 0.087 0.012", "HSE06": "0.081 0.092 0.015"}, "isotropic_coupling_MHz": {"r²SCAN": 1526, "LAK": 1539, "HSE06": 1539}, "principal_values_MHz": {"r²SCAN": [1464, 1465, 1649], "LAK": [1473, 1474, 1670], "HSE06": [1474, 1475, 1667]}}, {"nucleus": "¹⁷O of atom 85", "neighbours_(and_how_many_O_each_metal_has)": "Ga at 1.86 Å (3 O), Ga at 1.88 Å (4 O), In at 2.23 Å (5 O)", "from_the_defect_Å": 3.09, "in_the_perfect_film": "Ga at 1.86 Å (4 O), Ga at 1.88 Å (4 O), In at 2.22 Å (5 O)", "moved_from_there_Å": 0.07, "spin_in_s,_p_and_d": {"r²SCAN": "0.006 0.073 0.000", "LAK": "0.006 0.074 0.000", "HSE06": "0.006 0.071 0.000"}, "isotropic_coupling_MHz": {"r²SCAN": -50.3, "LAK": -53.1, "HSE06": -50.2}, "principal_values_MHz": {"r²SCAN": [-35.4, -35.7, -79.8], "LAK": [-38.9, -39.4, -81.0], "HSE06": [-35.3, -35.7, -79.6]}}, {"nucleus": "⁶⁷Zn of atom 70", "neighbours": "O at 1.94, 1.98, 2.09 and 2.44 Å; nearest metal In at 2.95 Å", "from_the_defect_Å": 2.01, "in_the_perfect_film": "O at 1.90, 1.97, 2.02 and 2.07 Å; nearest metal In at 2.89 Å", "moved_from_there_Å": 0.3, "spin_in_s,_p_and_d": {"r²SCAN": "0.025 0.036 0.012", "LAK": "0.023 0.036 0.013", "HSE06": "0.027 0.037 0.010"}, "isotropic_coupling_MHz": {"r²SCAN": 109, "LAK": 97, "HSE06": 115}, "principal_values_MHz": {"r²SCAN": [100, 103, 124], "LAK": [88, 90, 114], "HSE06": [106, 108, 130]}}, {"nucleus": "¹⁷O of atom 110", "neighbours_(and_how_many_O_each_metal_has)": "Ga at 1.86 Å (3 O), Ga at 1.90 Å (4 O), In at 2.10 Å (5 O)", "from_the_defect_Å": 2.29, "in_the_perfect_film": "Ga at 1.84 Å (4 O), Ga at 1.86 Å (4 O), In at 2.16 Å (6 O)", "moved_from_there_Å": 0.32, "spin_in_s,_p_and_d": {"r²SCAN": "0.007 0.043 0.000", "LAK": "0.007 0.047 0.000", "HSE06": "0.007 0.041 0.000"}, "isotropic_coupling_MHz": {"r²SCAN": -65.3, "LAK": -65.4, "HSE06": -64.5}, "principal_values_MHz": {"r²SCAN": [-56.2, -56.7, -83.1], "LAK": [-56.4, -56.9, -82.9], "HSE06": [-55.5, -56.1, -82.0]}}, {"nucleus": "⁶⁹Ga of atom 30", "neighbours": "O at 1.81, 1.83, 1.87 and 1.90 Å; nearest metal Zn at 3.04 Å", "from_the_defect_Å": 4.14, "in_the_perfect_film": "O at 1.81, 1.84, 1.85 and 1.87 Å; nearest metal Zn at 2.99 Å", "moved_from_there_Å": 0.25, "spin_in_s,_p_and_d": {"r²SCAN": "0.003 0.005 0.002", "LAK": "0.003 0.005 0.002", "HSE06": "0.003 0.005 0.002"}, "isotropic_coupling_MHz": {"r²SCAN": 57.3, "LAK": 52.1, "HSE06": 50.7}, "principal_values_MHz": {"r²SCAN": [53.1, 53.4, 65.3], "LAK": [47.7, 47.9, 60.7], "HSE06": [46.8, 47.0, 58.2]}}, {"nucleus": "¹¹⁵In of atom 3", "neighbours": "O at 2.06, 2.06, 2.07, 2.23 and 2.38 Å; nearest metal Ga at 3.05 Å", "from_the_defect_Å": 3.43, "in_the_perfect_film": "O at 2.06, 2.07, 2.09, 2.22 and 2.36 Å; nearest metal Ga at 3.05 Å", "moved_from_there_Å": 0.04, "spin_in_s,_p_and_d": {"r²SCAN": "-0.001 -0.002 0.001", "LAK": "-0.001 -0.003 0.000", "HSE06": "-0.001 -0.002 0.000"}, "isotropic_coupling_MHz": {"r²SCAN": -28.3, "LAK": -36.3, "HSE06": -20.7}, "principal_values_MHz": {"r²SCAN": [-26.6, -29.0, -29.4], "LAK": [-34.3, -36.9, -37.6], "HSE06": [-18.6, -21.4, -22.0]}}], "ESR_pattern's_standard_deviation_mT": {"whole": {"r²SCAN": 61.3, "LAK": 61.9, "HSE06": 61.8}, "without_the_nucleus_that_adds_most": {"r²SCAN": 6.0, "LAK": 5.7, "HSE06": 5.0}}, "run_times": ["r²SCAN single point with spin, and hyperfine couplings, in VASP (167 atoms): 3,005 s on 16 vCPUs (AMD EPYC).", "LAK single point with spin, and hyperfine couplings, in VASP (167 atoms): 1,811 s on 16 vCPUs (Intel Xeon).", "HSE06 single point with spin, and hyperfine couplings, in VASP (167 atoms): 2,905 s on 32 vCPUs (Intel Xeon)."]}